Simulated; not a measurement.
{"series": "recombinative desorption, as the top layers change (reaction: Cl* + H* → HCl(g); crystal: Ge; face: (001)-2×1; cover of the other sites: none; site: the two atoms of one dimer)", "what_changes": "the top layers", "about": "These values are gathered from the members' own records, and the series may have further members that aren't given here. A pair of members is compared in the methods that have both. The methods disagree on it if two put it in opposite orders, each by more than any stated margin, and it's otherwise too close to tell if one is within that margin. Signs are counted likewise. A percentage is null where the mean size is within the margin. Agreement between methods doesn't show that they're right.", "quantities": [{"quantity": "the largest rise on the whole way from the reactants to the products, any desorption included, in eV", "methods_and_checks": ["Plane-wave PAW DFT on slabs in the DFT code, with no zero-point terms. A learned potential proposed the structures, r²SCAN+rVV10 converged them, and any other method is a single point on those. This sort of step missed our check against measurements. Against 6 measured barriers to the desorption of H₂ from Si, Ge and diamond, and of HCl and HBr from Ge, with zero-point terms added and the lowest of our mechanisms for each, r²SCAN+rVV10 was off by 0.33 eV on average (15% of their mean size), and too high in 4. On the same structures the error was 0.34 eV (15%) in HSE06-D3(BJ), 0.43 eV (19%) in rev-vdW-DF2, 0.49 eV (21%) in RPBE. Of 8 differences over 0.3 eV between those cases, r²SCAN+rVV10 had the right sign in 8, and was off by 0.63 eV (39%) on average. Most of the references rest on desorption peaks with an assumed prefactor, and are uncertain by about 15%. The largest misses, on diamond, are each for one mechanism. RPBE has no dispersion term, so can put a state that dispersion binds, as it does a large adsorbed molecule, far too high. The methods' agreement is therefore also counted without it."], "members": [{"member": "the crystal's own, at the two atoms of one dimer (Ge–Cl and Ge–H)", "r²SCAN+rVV10": 1.95, "HSE06-D3(BJ)": 1.9, "rev-vdW-DF2": 1.59, "RPBE": 1.41}, {"member": "with its top layer of Si, at the two atoms of one dimer (Si–Cl and Si–H)", "note": "No saddle was found.", "r²SCAN+rVV10": 2.95, "HSE06-D3(BJ)": 2.85, "rev-vdW-DF2": 2.62, "RPBE": 2.32}], "agreement": {"margin": 0.03, "all methods but RPBE": {"on_each_member's_sign": {"agree": 2, "disagree": 0}, "on_each_pair's_order": {"agree": 1, "disagree": 0}}, "all methods": {"on_each_member's_sign": {"agree": 2, "disagree": 0}, "on_each_pair's_order": {"agree": 1, "disagree": 0}}, "HSE06-D3(BJ) against r²SCAN+rVV10": {"on_each_member's_sign": {"agree": 2, "disagree": 0}, "on_each_pair's_order": {"agree": 1, "disagree": 0}, "mean_difference": -0.075, "mean_absolute_difference_as_percent_of_the_mean_size": 3.1, "mean_absolute_difference_in_changes_between_members_as_percent_of_their_mean_size": 5.0}, "rev-vdW-DF2 against r²SCAN+rVV10": {"on_each_member's_sign": {"agree": 2, "disagree": 0}, "on_each_pair's_order": {"agree": 1, "disagree": 0}, "mean_difference": -0.345, "mean_absolute_difference_as_percent_of_the_mean_size": 14.1, "mean_absolute_difference_in_changes_between_members_as_percent_of_their_mean_size": 3.0}, "RPBE against r²SCAN+rVV10": {"on_each_member's_sign": {"agree": 2, "disagree": 0}, "on_each_pair's_order": {"agree": 1, "disagree": 0}, "mean_difference": -0.585, "mean_absolute_difference_as_percent_of_the_mean_size": 23.9, "mean_absolute_difference_in_changes_between_members_as_percent_of_their_mean_size": 9.0}}}, {"quantity": "the reaction energy, in eV", "methods_and_checks": ["Plane-wave PAW DFT on slabs in the DFT code, with no zero-point terms. A learned potential proposed the structures, r²SCAN+rVV10 converged them, and any other method is a single point on those. This sort of step missed our check against measurements. Against 6 measured barriers to the desorption of H₂ from Si, Ge and diamond, and of HCl and HBr from Ge, with zero-point terms added and the lowest of our mechanisms for each, r²SCAN+rVV10 was off by 0.33 eV on average (15% of their mean size), and too high in 4. On the same structures the error was 0.34 eV (15%) in HSE06-D3(BJ), 0.43 eV (19%) in rev-vdW-DF2, 0.49 eV (21%) in RPBE. Of 8 differences over 0.3 eV between those cases, r²SCAN+rVV10 had the right sign in 8, and was off by 0.63 eV (39%) on average. Most of the references rest on desorption peaks with an assumed prefactor, and are uncertain by about 15%. The largest misses, on diamond, are each for one mechanism. RPBE has no dispersion term, so can put a state that dispersion binds, as it does a large adsorbed molecule, far too high. The methods' agreement is therefore also counted without it."], "members": [{"member": "the crystal's own, at the two atoms of one dimer (Ge–Cl and Ge–H)", "r²SCAN+rVV10": 1.95, "HSE06-D3(BJ)": 1.9, "rev-vdW-DF2": 1.59, "RPBE": 1.29}, {"member": "with its top layer of Si, at the two atoms of one dimer (Si–Cl and Si–H)", "r²SCAN+rVV10": 2.95, "HSE06-D3(BJ)": 2.85, "rev-vdW-DF2": 2.62, "RPBE": 2.32}], "agreement": {"margin": 0.03, "all methods but RPBE": {"on_each_member's_sign": {"agree": 2, "disagree": 0}, "on_each_pair's_order": {"agree": 1, "disagree": 0}}, "all methods": {"on_each_member's_sign": {"agree": 2, "disagree": 0}, "on_each_pair's_order": {"agree": 1, "disagree": 0}}, "HSE06-D3(BJ) against r²SCAN+rVV10": {"on_each_member's_sign": {"agree": 2, "disagree": 0}, "on_each_pair's_order": {"agree": 1, "disagree": 0}, "mean_difference": -0.075, "mean_absolute_difference_as_percent_of_the_mean_size": 3.1, "mean_absolute_difference_in_changes_between_members_as_percent_of_their_mean_size": 5.0}, "rev-vdW-DF2 against r²SCAN+rVV10": {"on_each_member's_sign": {"agree": 2, "disagree": 0}, "on_each_pair's_order": {"agree": 1, "disagree": 0}, "mean_difference": -0.345, "mean_absolute_difference_as_percent_of_the_mean_size": 14.1, "mean_absolute_difference_in_changes_between_members_as_percent_of_their_mean_size": 3.0}, "RPBE against r²SCAN+rVV10": {"on_each_member's_sign": {"agree": 2, "disagree": 0}, "on_each_pair's_order": {"agree": 1, "disagree": 0}, "mean_difference": -0.645, "mean_absolute_difference_as_percent_of_the_mean_size": 26.3, "mean_absolute_difference_in_changes_between_members_as_percent_of_their_mean_size": 3.0}}}]}